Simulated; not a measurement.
{"formula": "Pa2SnS6", "space_group": "C2/c", "property": "electric field gradients and quadrupole couplings", "method": {"name": "r²SCAN+rVV10", "program": "dft", "known_error": "In our tests on 74 crystals, 83 quadrupole couplings of various elements lay typically 10% from the measured ones, and within 25% four times in five, though small ones can be far off."}, "notes": ["The gradients are for atoms at rest. Vzz is the tensor's principal value of largest size. A coupling is the size of eQVzz/h, for the isotope's tabulated quadrupole moment Q (Stone, IAEA, INDC(NDS)-0833, 2021). A site's number counts its element's sites in the structure's order. The gradients are calculated with harder PAW data than usual, which can change the gradients at elements other than Pa by about a tenth.", "Spin–orbit coupling is left out, which can move the gradients at and beside Pa and Sn. In our tests it moved some heavy elements' by next to nothing, and Bi's in Bi₂Se₃ by over half.", "The remaining notes are on the crystal's structure and ground state.", "Few compounds of Pa have been made, so a missing competing phase is likelier than usual.", "The gap in r²SCAN+rVV10 is typically 20 to 30% too narrow, by our tests.", "With spin–orbit coupling a gap in r²SCAN+rVV10 is usually too narrow, so it needn't be nearer the real one than the gap without."], "caution": "The crystal's structure or ground state is in some doubt; see the notes after the results.", "values": {"sites": {"Pa": {"Vzz_1e21_V_per_m2": 16.1, "asymmetry": 0.23, "Vzz_axis": "at 57° to its shortest bond (to S)"}, "Sn": {"Vzz_1e21_V_per_m2": 4.65, "asymmetry": 0.08}, "S1": {"Vzz_1e21_V_per_m2": -3.89, "asymmetry": 0.68, "isotope": "33S", "quadrupole_coupling_size_MHz": 6.53, "highest_NQR_line_MHz": 3.51}, "S2": {"Vzz_1e21_V_per_m2": -1.94, "asymmetry": 0.48, "isotope": "33S", "quadrupole_coupling_size_MHz": 3.26, "highest_NQR_line_MHz": 1.69}, "S3": {"Vzz_1e21_V_per_m2": 2.59, "asymmetry": 0.54, "isotope": "33S", "quadrupole_coupling_size_MHz": 4.35, "highest_NQR_line_MHz": 2.28}}}, "structure": {"cell": {"a": 13.001, "b": 12.066, "c": 6.836, "beta": 108.73}, "sites": [["Pa", "8f", 0.2292, 0.0866, 0.4553], ["Sn", "4e", 0, 0.6149, 0.25], ["S", "8f", 0.1324, 0.4522, 0.1569], ["S", "8f", 0.1279, 0.0762, 0.063], ["S", "8f", 0.1364, 0.2547, 0.5718]], "relaxed_in": "r²SCAN+rVV10", "starting_structure": "a calculated one from the Alexandria database"}, "ground_state": {"method": "r²SCAN+rVV10", "program": "dft", "energy_above_hull_meV_per_atom": 89, "magnetic_order": "none"}, "notes_on_the_results": {"notes": ["The remaining notes are on the crystal's structure and ground state.", "The crystal's relaxation moved far from the starting structure."]}, "run_times": {"this_property": ["r²SCAN+rVV10 single point with electric field gradients (18 atoms, 81 k-points, 800 eV cutoff): 1.7 min on 16 vCPUs (Intel Xeon)."]}}